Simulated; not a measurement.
{"formula": "RbSc(SeO3)2", "space_group": "P6_3mc", "property": "an insulator's quasiparticle gap, as photoemission measures it", "method": {"name": "G₀W₀, starting from the crystal as relaxed in r²SCAN", "program": "dft", "settings": {"start": "r²SCAN"}, "as_run": ["G₀W₀ from r²SCAN, by the DFT code, on the structure that r²SCAN relaxed in the DFT code, with the screening's full dependence on frequency and without spin–orbit coupling or phonons."], "by_quantity": ["band gap, least direct gap: G₀W₀ from r²SCAN"], "in_general": "One step of many-body perturbation theory corrects a starting functional's band edges for screened exchange and correlation. Excitons, phonons and spin–orbit coupling, which usually lower absorption edges, are left out. Started from r²SCAN it averaged 0.1 eV above 24 simple solids' measured gaps, and started from HSE06 0.3, scattering by 0.2. From r²SCAN, shallow filled d levels left gaps too narrow, by 1.4 eV in CuCl and 0.5 in ZnO, probably partly because our basis is incomplete. The DFT code calculates the quasiparticle levels. Our own scripts extrapolate them in plane waves and k-points, interpolate the corrections onto the crystal's denser bands, and for heavy atoms may estimate spin–orbit coupling from its effect in r²SCAN."}, "notes": ["G₀W₀ from r²SCAN, by the DFT code, on the structure that r²SCAN relaxed in the DFT code, with the screening's full dependence on frequency and without spin–orbit coupling or phonons."], "caution": "Some of these results are doubtful; see the notes after them.", "structure": {"cell": {"a": 5.622, "c": 12.263}, "sites": [["Rb", "2b", "1/3", "2/3", 0], ["Sc", "2b", "1/3", "2/3", 0.3092], ["Se", "2a", 0, 0, 0.3441], ["Se", "2b", "1/3", "2/3", 0.6527], ["O", "6c", 0.1559, 0.8441, 0.4084], ["O", "6c", 0.4904, 0.5096, 0.7119]], "relaxed_in": "r²SCAN", "starting_structure": "a measured one from the Crystallography Open Database"}, "values": {"band_gap_by_G₀W₀_from_r²SCAN_in_eV": 7.34, "least_direct_gap_by_G₀W₀_from_r²SCAN_in_eV": 7.38, "excess_of_the_least_direct_gap_over_the_band_gap_by_G₀W₀_from_r²SCAN_in_eV": 0.04}, "notes_on_the_results": {"notes": ["Band gap by G₀W₀: 7.34 eV, indirect, from a point near k = (0.14, 0, 0) to M. The least direct gap is 7.38 eV, at Γ. Other k-points, in another valley or along a flat band, lie so near an edge in energy that whether the gap is direct is too close to tell. Taken at face value, the conduction band is 0.02 eV higher at Γ than at M. In r²SCAN the conduction-band bottom is at Γ, where G₀W₀'s band is too near its own bottom to tell which is lower. Here k is in the reciprocal axes of the conventional cell.", "In r²SCAN, G₀W₀'s two edge states lie 4.77 eV apart. With bare exact exchange in place of r²SCAN's exchange and correlation they would lie 15.5 eV apart, so screening takes back 8.2 eV. The quasiparticles' weights Z are 0.78 at the top and 0.79 at the bottom.", "Convergence: 18 k-points, with the screening and the empty bands cut off at 100 eV, give an unconverged 7.12 eV. Extrapolating the mesh, from 9 and 18 points, changes that by −0.01 eV. Extrapolating the basis, by runs with harder PAW files and cutoffs of up to 260 eV on a coarser mesh, and by a remainder that is fitted to higher cutoffs in small cells, changes it by +0.23 eV. An edge lies between the mesh's points, where the correction is interpolated. The numerical error is about ±0.08 eV, mostly from the basis.", "Spin–orbit coupling changes r²SCAN's gap by under 0.02 eV."], "on_the_method": {"caveats": ["An edge lies between the mesh's points, where the correction is interpolated. The numerical error is about ±0.08 eV, mostly from the basis."], "uncertainty_of_the_calculation": {"band gap": "0.08 eV"}}}, "run_times": {"this_calculation": ["G₀W₀@r²SCAN quasiparticle energies with their ground state, 3 runs (20 atoms): from 24 s (4 k-points, 850 bands, 100 eV screening cutoff) to 65 s (9 k-points, 850 bands, 100 eV screening cutoff) on 4 vCPUs (Intel Xeon), summing to 2.3 min.", "G₀W₀@r²SCAN quasiparticle energies with their ground state, 3 runs (20 atoms): from 48 s (18 k-points, 850 bands, 100 eV screening cutoff) to 1.7 min (4 k-points, 3,283 bands, 260 eV screening cutoff) on 16 vCPUs, summing to 3.5 min.", "r²SCAN single point with band energies, 2 runs (20 atoms, 32 k-points): 11 s (bands at 1 k-point) and 17 s (bands at 4 k-points) on 4 vCPUs (Intel Xeon).", "r²SCAN+SOC single point with band energies (20 atoms, 32 k-points, with a search for the band edges over many further k-points): 53 s on 16 vCPUs (Intel Xeon).", "Together these used 80 vCPU-minutes."]}}